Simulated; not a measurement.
{"formula": "CsCdPO4", "space_group": "P2_1", "property": "second-order optical susceptibility", "method": {"name": "r²SCAN perturbation theory to third order, for the electrons at low frequency with the ions held", "program": "The DFT code, with our own scripts for the figures over directions", "known_error": "In our tests on 17 crystals with gaps over 1.5 eV in r²SCAN, a main entry was typically 15% from the one measured with infrared light and at worst 3 times it, in NaNO₂, and small entries were far rougher."}, "notes": ["The response has local fields but no excitons, and keeps r²SCAN's own gap, which is about 3.6 eV on its k-mesh, though a mesh can miss the band edges.", "d is half of χ⁽²⁾, in Voigt's notation with x, y and z along a, b and c. Symmetry, and Kleinman's at low frequency, gives the entries that aren't listed, and all change sign in the inverted crystal.", "A powder's d is Kurtz and Perry's root mean square over orientations, which ignores phase matching. The largest d is a size, without its sign.", "Miller's ratio is the powder's d over the cube of the mean linear susceptibility.", "The remaining notes are on the crystal's structure and ground state.", "The gap in r²SCAN is typically 20 to 30% too narrow, by our tests."], "values": {"powder_d_pm_per_V": 0.77, "largest_d_with_pump_and_harmonic_polarised_alike_pm_per_V": 1.1, "light_polarised_for_that_d": "along b", "d_pm_per_V": {"d22": -1.1, "d16": 0.68, "d14": -0.62, "d23": 0.1}, "refractive_indices_for_light_polarised": {"at θ = 42° from z and φ = 0° from x": 1.637, "at θ = 48° from z and φ = 180° from x": 1.65, "along b": 1.66}, "miller_ratio_pm_per_V": 0.152}, "structure": {"cell": {"a": 9.136, "b": 5.669, "c": 9.546, "beta": 90.18}, "sites": [["Cs", "2a", 0.1807, 0, 0.4847], ["Cs", "2a", 0.3219, 0.9569, 0.9844], ["Cd", "2a", 0.0949, 0.4502, 0.1628], ["Cd", "2a", 0.4272, 0.5101, 0.6584], ["P", "2a", 0.1019, 0.4498, 0.8109], ["P", "2a", 0.4159, 0.4709, 0.3068], ["O", "2a", 0.0486, 0.0736, 0.1833], ["O", "2a", 0.079, 0.1863, 0.774], ["O", "2a", 0.1826, 0.4722, 0.9528], ["O", "2a", 0.1954, 0.5659, 0.6951], ["O", "2a", 0.2512, 0.5163, 0.3322], ["O", "2a", 0.4375, 0.2558, 0.2095], ["O", "2a", 0.4887, 0.6892, 0.2418], ["O", "2a", 0.4911, 0.3994, 0.4472]], "relaxed_in": "r²SCAN", "starting_structure": "a measured one from the Crystallography Open Database"}, "ground_state": {"method": "r²SCAN", "program": "dft", "energy_above_hull_meV_per_atom": 0, "magnetic_order": "none"}, "run_times": {"this_property": ["r²SCAN DFPT Raman tensors and χ⁽²⁾ with their ground state (28 atoms, 12 k-points, 36-point k-mesh for the density and further k-points of its own for the field's response): 5.0 min on 16 vCPUs (Intel Xeon)."]}}